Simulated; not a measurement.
{"formula": "C9H10CuN6O", "space_group": "P-1", "property": "orbital make-up of the electronic states", "method": {"name": "r²SCAN+rVV10, with Löwdin's projections of the states", "program": "our DFT code", "known_error": "In our tests on 61 crystals, our DFT code and VASP agreed within 0.05 eV on a centre and 1 point on a share nine times in ten, but another choice of orbitals often changes a share by 10 to 60% of itself, and typically moves a centre by 0.1 eV, or by 0.3 for an early metal's d and 0.7 for a metal's p."}, "notes": ["Our DFT code projects the states on free atoms' orbitals, made orthogonal by Löwdin's method, and our own script averages over energy, so counts and shares are approximate.", "A shell's centre is the mean energy of the middle 80% of its filled states, over all its element's atoms, and its marks are the means around their 10% and 90% points. Its count includes its share of the bonds, so a formally empty shell has one too.", "What a shell has below the lowest energy that is counted, as in the 2s bands of N, O and F, is left out, so its count can be short.", "Energies are from the valence-band top, and states are counted down to −12 eV. A shell may have gaps between its marks, so its centre is a mean and needn't be a level. Weight in a distant band can pull a mark far out, and the centre too.", "The shares of the highest filled and the lowest empty state are means over any states that are degenerate with them. Those within 0.3 eV can differ, since a flatter band nearby can outweigh that state.", "The rest of the states lies in shells that aren't named, such as most elements' outer s, or in no orbital, as between the atoms. Most metals' empty p shells aren't projected on, so their neighbours' counts and shares take in part of that weight.", "The remaining notes are on the crystal's structure and ground state.", "r²SCAN makes azides too stable beside N₂. So an azide can seem stable though the real one would release energy by giving off N₂.", "r²SCAN binds monovalent Cu in oxides too weakly against divalent Cu and the metal, by about 0.1 eV for each Cu atom in our test against measurement. So it makes Cu₂O unstable against CuO and Cu, though the real one is stable.", "Without a U, the gap in r²SCAN+rVV10 of a compound with moments on an open d shell can be several times too narrow.", "r²SCAN+rVV10 can choose the wrong magnetic order, or give one to a crystal that really has none."], "caution": "The crystal's structure or ground state is in some doubt; see the notes after the results.", "values": {"filled_shells": {"Cu 3d": {"electrons_per_atom": 9.3, "centre_eV": -2.49, "lower_mark_eV": -4.8, "upper_mark_eV": -0.9}, "C 2p": {"electrons_per_atom": 2.7, "centre_eV": -5.53, "lower_mark_eV": -9.1, "upper_mark_eV": -2.4}, "O 2p": {"electrons_per_atom": 4.7, "centre_eV": -4.23, "lower_mark_eV": -8.0, "upper_mark_eV": -1.0}, "N 2p": {"electrons_per_atom": 3.3, "centre_eV": -4.9, "lower_mark_eV": -8.5, "upper_mark_eV": -0.7}, "H 1s": {"electrons_per_atom": 0.6, "centre_eV": -5.84, "lower_mark_eV": -9.3, "upper_mark_eV": -3.9}}, "shares_within_0.3_eV_of_the_valence_band_top_percent": {"N 2p": 50, "Cu 3d": 28, "O 2p": 8, "C 2p": 6, "H 1s": 1, "the rest": 8}, "shares_within_0.3_eV_of_the_conduction_band_bottom_percent": {"Cu 3d": 51, "N 2p": 27, "O 2p": 8, "C 2p": 3, "H 1s": 1, "the rest": 10}, "shares_of_the_highest_filled_state_percent": {"N 2p": 47, "Cu 3d": 27, "O 2p": 10, "C 2p": 5, "H 1s": 1, "the rest": 10}, "shares_of_the_lowest_empty_state_percent": {"Cu 3d": 52, "N 2p": 26, "O 2p": 8, "C 2p": 3, "H 1s": 1, "the rest": 10}, "other_spins_edge_below_the_valence_band_top_eV": 0.21, "other_spins_edge_above_the_conduction_band_bottom_eV": 0.29, "top_and_bottom_have_opposite_spins": true}, "structure": {"cell": {"a": 7.058, "b": 8.732, "c": 9.684, "alpha": 65.44, "beta": 70.66, "gamma": 80.3}, "sites": [["Cu", "2i", 0.1687, 0.0652, 0.0315], ["C", "2i", 0.0193, 0.5941, 0.7515], ["C", "2i", 0.0797, 0.3084, 0.1473], ["C", "2i", 0.306, 0.9662, 0.4182], ["C", "2i", 0.3383, 0.8318, 0.3709], ["C", "2i", 0.4239, 0.8957, 0.8099], ["C", "2i", 0.4219, 0.5466, 0.2566], ["C", "2i", 0.427, 0.1043, 0.3266], ["C", "2i", 0.4612, 0.2983, 0.8228], ["C", "2i", 0.4911, 0.8387, 0.2341], ["O", "2i", 0.014, 0.1629, 0.1876], ["N", "2i", 0.0485, 0.8457, 0.1323], ["N", "2i", 0.0456, 0.2093, 0.7296], ["N", "2i", 0.1373, 0.27, 0.5982], ["N", "2i", 0.2352, 0.378, 0.0217], ["N", "2i", 0.3073, 0.2698, 0.9478], ["N", "2i", 0.3927, 0.0248, 0.855], ["H", "2i", 0.0291, 0.352, 0.3562], ["H", "2i", 0.0215, 0.5372, 0.1851], ["H", "2i", 0.1816, 0.6033, 0.7172], ["H", "2i", 0.1897, 0.9623, 0.5261], ["H", "2i", 0.2471, 0.7221, 0.4388], ["H", "2i", 0.2619, 0.5746, 0.2979], ["H", "2i", 0.3259, 0.7905, 0.8858], ["H", "2i", 0.4059, 0.2102, 0.3611], ["H", "2i", 0.4663, 0.4594, 0.3618], ["H", "2i", 0.4473, 0.4846, 0.1746]], "relaxed_in": "r²SCAN+rVV10", "starting_structure": "a measured one from the Crystallography Open Database"}, "ground_state": {"method": "r²SCAN+rVV10", "program": "our DFT code", "energy_above_hull_meV_per_atom": 276, "magnetic_order": "ferromagnetic", "kind_of_order_is_decided_in_this_method": false}, "notes_on_the_results": {"notes": ["The remaining notes are on the crystal's structure and ground state.", "Its volume ends 10% smaller and its cell's a ends 7% shorter than in the measured structure from which it began. The calculation leaves out thermal and zero-point expansion.", "The magnetic order is undecided, since the lowest states are too close to rank with confidence."]}, "run_times": {"this_property": ["Our DFT code, r²SCAN+rVV10 single point with density of states (54 atoms, 48 k-points, 441-point k-mesh for the density of states, spin-polarised): 16 min on 16 vCPUs (AMD EPYC)."]}}